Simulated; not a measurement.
{"formula": "RbV2AsO8", "space_group": "P-3", "property": "Bader charges", "method": {"name": "r²SCAN, with Bader's analysis of the density", "program": "our DFT code", "known_error": "In our tests on over 100 crystals, our DFT code's and VASP's mean charges of an element differed by 0.01 e in the median, and by about 0.3 e at most, in perchlorates, where our DFT code's match a calculation with all the electrons."}, "notes": ["Sites are numbered by element in the order of the structure's list, and are given only where an element's atoms differ by 0.05 e or more.", "A Bader charge is not an oxidation state: in a salt it's usually smaller, and in an alloy it also counts how the atoms share the space.", "Our own script averages the atoms' charges, and gives any maximum of the density on a bond between two like atoms of a non-metal or metalloid to those atoms.", "The remaining notes are on the crystal's structure and ground state.", "In a chromate or an alkali metal's vanadate, the gap in r²SCAN can be too wide, as four were by 15 to 23% in our tests."], "structure": {"cell": {"a": 5.12, "c": 7.9}, "sites": [["Rb", "1a", 0, 0, 0], ["V", "2d", "1/3", "2/3", 0.301], ["As", "1b", 0, 0, 0.5], ["O", "2d", "1/3", "2/3", 0.097], ["O", "6g", 0.0502, 0.308, 0.364]], "relaxed_in": "r²SCAN", "starting_structure": "a calculated one from the Alexandria database"}, "values": {"mean_charges_e": {"Rb": 0.91, "V": 2.28, "As": 3.0, "O": -1.06}, "charges_of_unlike_sites_e": {"O1": -0.88, "O2": -1.12}, "mean_basin_volumes_Å3": {"Rb": 25.8, "V": 7.7, "As": 5.6, "O": 16.1}}, "ground_state": {"method": "r²SCAN", "program": "our DFT code", "energy_above_hull_meV_per_atom": 11, "magnetic_order": "none"}, "notes_on_the_results": {"notes": ["The basins leave out 2% of the cell, where the density is under 0.001 electrons per bohr³."]}, "run_times": {"this_property": ["Our DFT code, r²SCAN single point with Bader charges (12 atoms, 288 k-points): 24 s on 4 vCPUs (Intel Xeon)."]}}